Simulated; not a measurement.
{"formula": "Sc2ZrCuO", "space_group": "P4/mmm", "property": "optical response and colour of a metal", "method": {"name": "r²SCAN", "program": "dft", "known_error": "In our tests on 21 metals, its reflectance near 633 nm missed the measured one by 4 percentage points in the median, but by 19 to 28 in copper, TiN and AuAl₂, and in an earlier test by 38 in VN."}, "notes": ["The spectrum is that of independent particles, without local fields or spin–orbit coupling. The free electrons' damping isn't calculated, but taken as 0.1 eV. The transitions between bands are smeared by 0.1 eV, and their lifetimes, which would smooth peaks and dips, are left out.", "A reflectance is a flat surface's at normal incidence, and the colour is that of its mirror reflection in daylight. They and ε are means over polarisations. The film is free-standing and has that mean ε, and the sunlight is AM1.5G. The sphere is far smaller than the wavelength, and a value for a range is a mean over photon energy. The dip is the lowest clear local minimum from 390 to 750 nm, and its place is only rough.", "r²SCAN puts the filled d bands of Cu too high, so any transitions from them begin too low, in a true metal by some tenths of an eV.", "The lowest plasmon is taken as the first energy at which ε₁ rises through zero with an ε₂ under 2, or under 5 if that zero is sharp. The strongest peak of energy loss can lie far higher. Over 8 eV ε₁ often grazes zero, so the plasmon can be many eV wide, and another zero could have counted. Its energy hasn't been tested against measurement.", "The remaining notes are on the crystal's structure and ground state.", "r²SCAN binds monovalent Cu in oxides too weakly against divalent Cu and the metal, by about 0.1 eV for each Cu atom in our test against measurement. So it makes Cu₂O unstable against CuO and Cu, though the real one is stable."], "values": {"unscreened_plasma_energy_of_free_electrons_eV": 3.28, "least_unscreened_plasma_energy_over_polarisations_eV": 2.67, "polarisation_of_plasmon_and_onset": "along c", "lowest_plasmon_eV": 8.29, "interband_onset_eV": null, "reflectance_percent": {"450 nm": 56, "550 nm": 48, "633 nm": 52, "650 nm": 52}, "permittivity_at_633_nm": {"ε1": 0.75, "ε2": 19}, "dip_in_reflectance": {"wavelength_nm": 570, "reflectance_percent": 47}, "interband_ε2": {"0.5 eV": 18, "0.75 eV": 25, "1 eV": 28, "1.25 eV": 23, "1.5 eV": 20, "2 eV": 17, "3 eV": 8.8, "5 eV": 9.0}, "colour_CIELAB": {"L*": 76, "a*": 2, "b*": -5, "C*": 5}, "sunlight_absorbed_by_an_opaque_piece_percent": 48, "daylight_through_a_10_nm_film_percent": 27, "width_of_hyperbolic_range_eV": 0.0, "absorption_of_a_small_sphere_in_water_um2_per_um3": {"400 to 700 nm": 18, "700 to 1350 nm": 5.7}, "mean_interband_ε2_from_800_to_2500_nm": 24}, "structure": {"cell": {"a": 4.298, "c": 4.412}, "sites": [["Sc", "2e", 0, 0.5, 0.5], ["Zr", "1a", 0, 0, 0], ["Cu", "1c", 0.5, 0.5, 0], ["O", "1b", 0, 0, 0.5]], "relaxed_in": "r²SCAN", "starting_structure": "a calculated one from the Alexandria database"}, "ground_state": {"method": "r²SCAN", "program": "dft", "energy_above_hull_meV_per_atom": 135, "magnetic_order": "none"}, "notes_on_the_results": {"notes": ["The free electrons' plasma energy is 3.28 eV (2.7 across c and 4.2 along c). The plasmon is given for light polarised along c, where the crystal conducts best. That polarisation's ε₁ first rises through zero at 0.80 eV, but with an ε₂ of 21 that is too damped to count as a plasmon. The lowest zero that is sharp, or has little loss, is the plasmon at 8.29 eV.", "Up to 8 eV, the mean ε₂ of the transitions between bands has local peaks of 29 at 0.9 eV, 12 at 3.6 eV and 9.0 at 5.0 eV. For light polarised along c, the ε₂ of the transitions between bands is already over 1 at 0.3 eV, the lowest energy that is looked at, so no onset is given. A clear window, in which it stays under 1 just above the plasmon, is looked for only where the plasmon lies under 5 eV.", "At 633 nm, by axis, ε is 1.3 + 17i across c and −0.33 + 22i along c. Depending on the polarisation, it reflects 50% across c and 55% along c, a contrast of 5 points.", "Between 0.5 and 5 eV, a small sphere of it in water absorbs with its most prominent peak at 4.14 eV, where its cross-section for each volume is 58 μm² per μm³ and ε is −1.2 + 6.0i for the polarisation that absorbs most. The sphere's plasmon needs ε₁ near −3.5 and a small ε₂.", "From 1.95 eV to 2.54 eV, ε₁ is negative for one polarisation and positive for another, and that is the widest of several such stretches. But to count as hyperbolic it has to be larger in size than ε₂ in both, and no such range is 0.05 eV wide. Within that stretch it comes nearest at 2.40 eV, where ε is 5.4 + 19i across c and −3.8 + 15i along c."]}, "run_times": {"this_property": ["r²SCAN single point with independent-particle optics (5 atoms, 686 k-points, 72 bands, k·p interpolation between the k-points): 55 s on 4 vCPUs (Intel Xeon)."]}}